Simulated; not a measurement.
{"material": "RhGa on AlGaSb₂(001)", "family": "metallic compounds on III–V and II–VI semiconductors", "design": {"semiconductor": "AlGaSb2", "face": "(001)", "contact": "RhGa"}, "name": "RhGa on AlGaSb₂(001)", "semiconductor": "AlGaSb2", "semiconductor_face": "(001)", "contact": "RhGa", "contact_structure": "relaxed from COD 1540930", "contact_space_group": "Pm-3m", "spin": "none, so any magnetic order is left out", "terminating_element": null, "segregated_element": null, "method": "Periodic cells of alternating semiconductor and contact, each with two interfaces and its own orientation of the contact, which takes the strain. The learned potential PET-MAD chose each cell's endings and arrangement. Our DFT code then relaxed all but the semiconductor's middle in r²SCAN (with that build's own PAW datasets, at 480 eV). That build's own runs of the bulk crystals set its energies and levels against tables of the crystals' lattices, energies of formation and HSE06 band edges. Those tables and the comparison with measurements were made beforehand, with older builds of our DFT code. A barrier joins r²SCAN's Fermi level to the bulk's HSE06 band edges through the electrostatic potential in that middle, with spin–orbit coupling in the valence edge. It and the interface energy are means of the cell's two interfaces. The interface energy is against the bulk semiconductor and the strained contact, whose strain energy is the learned potential's, at the chemical potentials given, which are in the middle of any range that is left free, and against the pure element for any added atoms. That with no reservoir has each cell at the potentials that favour it least, of those that the two crystals allow with the difference between the two mixed elements held as given. A relaxation has settled once its forces are under 0.12 eV/Å and the next step promises under 0.03 eV, or once they are under 0.35 eV/Å and two steps have gained under 0.03 eV.", "check_against_measurements": {"summary": "This method failed its comparison with measurements on such contacts. Against 47 published barriers of cleanly laid contacts on III–V crystals, nearly all pure metals and two on an antimony-covered face, it was 0.30 eV off (root mean square), and 0.19 eV too low on average. The difference between two contacts on one crystal was 0.22 eV off, which is worse than the 0.17 eV of predicting none, though the difference between two semiconductors under one metal did beat that. These compounds, the ordered alloys and interface energies are unchecked. So these values are this method's, and aren't known to be a real contact's.", "properties": {}}, "notes": ["every interface is clean and at 0 K; the search lets the outer 3 to 4 Å of each crystal mix, which for a reactive metal can take up most or all of the contact, as that may be only 11 Å thick", "the search is short and can miss the lowest arrangement, and the barriers have no image lowering or band bending", "the k-mesh is shifted to leave out the zone's centre, so states at a band's very edge aren't sampled; a negative barrier means that the Fermi level lies in the band, and its size is rough", "VASP supplied the band edges' small steps from the k-mesh to the true extrema, and the spin–orbit shift", "the two mixed elements' chemical potentials differ as the energies of formation of AlSb and GaSb do, or as nearly as the contact allows", "AlGaSb₂ is an ordered crystal, which stands for the alloy with equal parts", "a parent compound's calculated gap is 0.2 to 0.4 eV too narrow, so this crystal's is probably narrower than the real alloy's"], "caution": "Some of these results are doubtful; see the notes after them.", "electron_barrier_eV": 0.5, "hole_barrier_eV": 0.34, "hse06_band_gap_eV": 0.85, "interface_energy_J_per_m2": 0.68, "interface_energy_with_no_reservoir_J_per_m2": 0.83, "values_are": "means over the cells", "cells_without_a_result": 0, "barrier_standard_error_eV": 0.1, "barrier_standard_error_is": "from the difference between a cell's two interfaces", "chemical_potentials_against_the_elements_eV": {"Al": -0.3, "Ga": -0.23, "Sb": -0.23, "Rh": -1.22}, "cells": [{"contact_face": "(110)", "contact_strains_percent": [2.6, -3.2], "area_angstrom2": 76.0, "formula": "Al17Ga57Rh42Sb32", "electron_barrier_eV": 0.55, "hole_barrier_eV": 0.3, "interface_energy_J_per_m2": 0.46, "rough_electron_barriers_at_the_semiconductors_upper_and_lower_faces_from_the_field_in_its_middle_eV": [0.27, 0.82], "k_mesh": [4, 4, 1], "largest_force_eV_per_angstrom": 0.04, "relaxation_settled": true, "thickest_mixed_layer_angstrom": 0.1, "contact_atoms": 83, "contact_atoms_over_3.6_angstrom_from_the_semiconductors": 59, "structure_from_the_learned_potential": {"lattice_angstrom": [[8.716, 0.0, 0.0], [0.0, 8.716, 0.0], [4.34, 3.622, 40.34]], "species": ["Ga", "Ga", "Ga", "Ga", "Ga", "Ga", "Rh", "Rh", "Rh", "Rh", "Rh", "Rh", "Rh", "Rh", "Rh", "Rh", "Ga", "Ga", "Ga", "Ga", "Al", "Ga", "Rh", "Rh", "Al", "Al", "Al", "Al", "Sb", "Sb", "Sb", "Sb", "Ga", "Ga", "Ga", "Ga", "Sb", "Sb", "Sb", "Sb", "Al", "Al", "Al", "Al", "Sb", "Sb", "Sb", "Sb", "Ga", "Ga", "Ga", "Ga", "Sb", "Sb", "Sb", "Sb", "Al", "Al", "Al", "Al", "Sb", "Sb", "Sb", "Sb", "Ga", "Ga", "Ga", "Ga", "Sb", "Sb", "Sb", "Sb", "Al", "Al", "Al", "Al", "Sb", "Sb", "Sb", "Sb", "Ga", "Ga", "Ga", "Ga", "Sb", "Sb", "Sb", "Sb", "Rh", "Rh", "Ga", "Ga", "Ga", "Ga", "Ga", "Ga", "Rh", "Rh", "Rh", "Rh", "Rh", "Rh", "Rh", "Rh", "Rh", "Rh", "Ga", "Ga", "Ga", "Ga", "Ga", "Ga", "Rh", "Ga", "Rh", "Ga", "Rh", "Ga", "Rh", "Ga", "Rh", "Ga", "Rh", "Ga", "Rh", "Ga", "Rh", "Ga", "Rh", "Ga", "Rh", "Ga", "Rh", "Ga", "Rh", "Ga", "Rh", "Ga", "Rh", "Ga", "Rh", "Ga", "Rh", "Ga", "Rh", "Ga", "Rh", "Ga"], "cartesian_positions_angstrom": [[6.551, 0.004, -15.074], [2.184, 0.004, -15.074], [6.548, 5.793, -15.012], [6.548, 2.931, -15.012], [2.189, 2.931, -15.012], [2.189, 5.793, -15.012], [8.726, 7.267, -15.115], [8.725, 1.456, -15.115], [4.367, 7.27, -15.104], [4.367, 1.453, -15.103], [8.727, 4.361, -15.046], [4.369, 4.361, -15.04], [6.549, 7.26, -13.003], [2.186, 7.261, -13.002], [6.549, 1.463, -13.0], [2.186, 1.463, -13.0], [8.725, 5.836, -12.861], [8.725, 2.89, -12.86], [4.366, 5.862, -12.857], [4.366, 2.866, -12.856], [4.369, 0.003, -12.847], [8.726, 0.004, -12.726], [6.54, 4.362, -12.709], [2.187, 4.363, -12.709], [6.535, 6.073, -10.828], [2.183, 6.073, -10.828], [6.534, 2.655, -10.827], [2.181, 2.656, -10.827], [8.717, 6.474, -9.239], [8.716, 2.24, -9.24], [4.359, 6.472, -9.235], [4.358, 2.239, -9.238], [-0.001, -0.001, -7.748], [-0.001, 4.357, -7.664], [4.357, -0.002, -7.746], [4.357, 4.354, -7.661], [6.537, 8.716, -6.152], [6.537, 4.358, -6.152], [2.179, 0.0, -6.152], [2.179, 4.358, -6.152], [6.537, 6.537, -4.608], [6.537, 2.179, -4.608], [2.179, 6.537, -4.608], [2.179, 2.179, -4.608], [8.716, 6.537, -3.064], [0.0, 2.179, -3.064], [4.358, 6.537, -3.064], [4.358, 2.179, -3.064], [0.0, 0.0, -1.532], [0.0, 4.358, -1.532], [4.358, 0.0, -1.532], [4.358, 4.358, -1.532], [6.537, 8.716, 0.0], [6.537, 4.358, 0.0], [2.179, 0.0, 0.0], [2.179, 4.358, 0.0], [6.537, 6.537, 1.544], [6.537, 2.179, 1.544], [2.179, 6.537, 1.544], [2.179, 2.179, 1.544], [8.716, 6.537, 3.088], [0.0, 2.179, 3.088], [4.358, 6.537, 3.088], [4.358, 2.179, 3.088], [0.0, 0.0, 4.62], [0.0, 4.358, 4.62], [4.358, 0.0, 4.62], [4.358, 4.358, 4.62], [6.537, 8.716, 6.152], [6.537, 4.358, 6.152], [2.179, 0.0, 6.152], [2.179, 4.358, 6.152], [6.534, 6.537, 7.734], [6.533, 2.179, 7.641], [2.175, 6.537, 7.734], [2.174, 2.179, 7.641], [8.711, 2.174, 9.147], [4.353, 2.174, 9.147], [4.354, 6.533, 9.334], [8.712, 6.533, 9.334], [4.352, 4.268, 10.779], [8.711, 4.268, 10.78], [4.353, 0.08, 10.78], [8.711, 0.08, 10.78], [2.173, 0.312, 12.299], [2.172, 4.04, 12.3], [6.53, 4.039, 12.3], [6.531, 0.313, 12.299], [2.17, 2.175, 14.224], [6.528, 2.175, 14.225], [8.703, 6.53, 14.547], [4.345, 6.53, 14.548], [4.346, 0.715, 14.651], [8.704, 0.715, 14.651], [4.346, 3.632, 14.655], [8.705, 3.632, 14.654], [2.161, 7.998, 14.675], [6.52, 7.998, 14.675], [2.165, 5.067, 14.676], [6.523, 5.067, 14.676], [4.349, 2.172, 16.791], [8.707, 2.172, 16.79], [8.706, 7.986, 16.826], [4.348, 7.986, 16.827], [4.349, 5.074, 16.83], [8.708, 5.074, 16.829], [6.529, 3.596, 16.718], [2.171, 0.75, 16.716], [6.529, 0.75, 16.716], [2.171, 3.596, 16.718], [2.171, 6.531, 16.772], [6.529, 6.531, 16.772], [2.17, 2.172, 18.894], [4.349, 0.723, 18.909], [6.528, 2.172, 18.894], [8.708, 0.723, 18.907], [2.17, 5.074, 18.914], [4.35, 3.623, 18.911], [6.528, 5.074, 18.914], [8.708, 3.622, 18.909], [2.17, 7.988, 18.91], [4.349, 6.533, 18.916], [6.527, 7.988, 18.91], [8.708, 6.532, 18.914], [8.707, 2.17, 21.031], [2.171, 0.72, 21.026], [4.349, 2.17, 21.035], [6.529, 0.72, 21.026], [8.707, 5.079, 21.032], [2.171, 3.621, 21.026], [4.349, 5.079, 21.035], [6.529, 3.621, 21.026], [8.708, 7.985, 21.036], [2.171, 6.537, 21.028], [4.349, 7.985, 21.039], [6.529, 6.537, 21.028], [6.534, 2.165, 23.14], [8.709, 0.712, 23.166], [2.164, 2.165, 23.14], [4.35, 0.717, 23.168], [6.534, 5.085, 23.138], [8.708, 3.626, 23.153], [2.165, 5.085, 23.137], [4.35, 3.626, 23.154], [6.529, 7.984, 23.164], [8.708, 6.54, 23.165], [2.17, 7.984, 23.164], [4.35, 6.536, 23.167]]}, "structure_relaxed_in_r2scan": {"lattice_angstrom": [[8.716, 0.0, 0.0], [0.0, 8.716, 0.0], [4.347, 3.616, 40.328]], "species": ["Ga", "Ga", "Ga", "Ga", "Ga", "Ga", "Rh", "Rh", "Rh", "Rh", "Rh", "Rh", "Rh", "Rh", "Rh", "Rh", "Ga", "Ga", "Ga", "Ga", "Al", "Ga", "Rh", "Rh", "Al", "Al", "Al", "Al", "Sb", "Sb", "Sb", "Sb", "Ga", "Ga", "Ga", "Ga", "Sb", "Sb", "Sb", "Sb", "Al", "Al", "Al", "Al", "Sb", "Sb", "Sb", "Sb", "Ga", "Ga", "Ga", "Ga", "Sb", "Sb", "Sb", "Sb", "Al", "Al", "Al", "Al", "Sb", "Sb", "Sb", "Sb", "Ga", "Ga", "Ga", "Ga", "Sb", "Sb", "Sb", "Sb", "Al", "Al", "Al", "Al", "Sb", "Sb", "Sb", "Sb", "Ga", "Ga", "Ga", "Ga", "Sb", "Sb", "Sb", "Sb", "Rh", "Rh", "Ga", "Ga", "Ga", "Ga", "Ga", "Ga", "Rh", "Rh", "Rh", "Rh", "Rh", "Rh", "Rh", "Rh", "Rh", "Rh", "Ga", "Ga", "Ga", "Ga", "Ga", "Ga", "Rh", "Ga", "Rh", "Ga", "Rh", "Ga", "Rh", "Ga", "Rh", "Ga", "Rh", "Ga", "Rh", "Ga", "Rh", "Ga", "Rh", "Ga", "Rh", "Ga", "Rh", "Ga", "Rh", "Ga", "Rh", "Ga", "Rh", "Ga", "Rh", "Ga", "Rh", "Ga", "Rh", "Ga", "Rh", "Ga"], "cartesian_positions_angstrom": [[6.543, 0.004, -15.048], [2.177, 0.004, -15.048], [6.54, 5.808, -14.995], [6.54, 2.924, -14.999], [2.179, 2.924, -14.999], [2.179, 5.808, -14.995], [8.718, 7.274, -15.121], [8.718, 1.462, -15.12], [4.36, 7.276, -15.102], [4.36, 1.459, -15.1], [8.718, 4.366, -15.052], [4.36, 4.366, -15.047], [6.547, 7.258, -12.988], [2.172, 7.258, -12.989], [6.547, 1.467, -12.993], [2.173, 1.467, -12.993], [8.717, 5.836, -12.852], [8.717, 2.898, -12.847], [4.359, 5.861, -12.844], [4.359, 2.873, -12.839], [4.36, 0.003, -12.834], [8.718, 0.002, -12.705], [6.531, 4.36, -12.752], [2.186, 4.36, -12.751], [6.534, 6.082, -10.835], [2.182, 6.082, -10.835], [6.534, 2.637, -10.836], [2.182, 2.637, -10.835], [8.715, 6.466, -9.242], [8.715, 2.243, -9.243], [4.357, 6.465, -9.236], [4.357, 2.244, -9.238], [-0.0, -0.003, -7.74], [-0.0, 4.355, -7.65], [4.358, -0.003, -7.738], [4.358, 4.355, -7.646], [6.537, 8.716, -6.152], [6.537, 4.358, -6.152], [2.179, 0.0, -6.152], [2.179, 4.358, -6.152], [6.537, 6.537, -4.608], [6.537, 2.179, -4.608], [2.179, 6.537, -4.608], [2.179, 2.179, -4.608], [8.716, 6.537, -3.064], [0.0, 2.179, -3.064], [4.358, 6.537, -3.064], [4.358, 2.179, -3.064], [0.0, 0.0, -1.532], [0.0, 4.358, -1.532], [4.358, 0.0, -1.532], [4.358, 4.358, -1.532], [6.537, 8.716, 0.0], [6.537, 4.358, 0.0], [2.179, 0.0, 0.0], [2.179, 4.358, 0.0], [6.537, 6.537, 1.544], [6.537, 2.179, 1.544], [2.179, 6.537, 1.544], [2.179, 2.179, 1.544], [8.716, 6.537, 3.088], [0.0, 2.179, 3.088], [4.358, 6.537, 3.088], [4.358, 2.179, 3.088], [0.0, 0.0, 4.62], [0.0, 4.358, 4.62], [4.358, 0.0, 4.62], [4.358, 4.358, 4.62], [6.537, 8.716, 6.152], [6.537, 4.358, 6.152], [2.179, 0.0, 6.152], [2.179, 4.358, 6.152], [6.536, 6.537, 7.74], [6.535, 2.179, 7.648], [2.178, 6.537, 7.74], [2.176, 2.179, 7.648], [8.714, 2.179, 9.158], [4.356, 2.179, 9.158], [4.356, 6.536, 9.346], [8.715, 6.536, 9.346], [4.354, 4.268, 10.787], [8.713, 4.268, 10.788], [4.355, 0.089, 10.786], [8.713, 0.09, 10.786], [2.175, 0.362, 12.31], [2.175, 3.996, 12.313], [6.533, 3.996, 12.313], [6.534, 0.362, 12.31], [2.18, 2.179, 14.254], [6.539, 2.179, 14.254], [8.708, 6.533, 14.562], [4.35, 6.533, 14.562], [4.353, 0.73, 14.652], [8.711, 0.729, 14.651], [4.353, 3.62, 14.661], [8.711, 3.621, 14.659], [2.17, 8.021, 14.707], [6.528, 8.021, 14.707], [2.171, 5.056, 14.711], [6.528, 5.056, 14.711], [4.348, 2.17, 16.802], [8.706, 2.17, 16.798], [8.707, 7.983, 16.829], [4.349, 7.983, 16.829], [4.349, 5.076, 16.838], [8.708, 5.076, 16.836], [6.528, 3.585, 16.722], [2.17, 0.762, 16.723], [6.528, 0.762, 16.723], [2.17, 3.585, 16.722], [2.17, 6.532, 16.774], [6.528, 6.532, 16.774], [2.168, 2.17, 18.889], [4.348, 0.723, 18.91], [6.527, 2.17, 18.889], [8.706, 0.723, 18.908], [2.169, 5.073, 18.918], [4.348, 3.616, 18.91], [6.528, 5.073, 18.918], [8.706, 3.615, 18.908], [2.17, 7.981, 18.92], [4.348, 6.531, 18.919], [6.527, 7.981, 18.92], [8.707, 6.531, 18.917], [8.706, 2.168, 21.04], [2.169, 0.724, 21.029], [4.348, 2.168, 21.044], [6.527, 0.724, 21.029], [8.707, 5.076, 21.023], [2.169, 3.616, 21.029], [4.348, 5.076, 21.026], [6.527, 3.616, 21.029], [8.707, 7.982, 21.042], [2.169, 6.531, 21.033], [4.348, 7.982, 21.046], [6.528, 6.531, 21.033], [6.534, 2.164, 23.129], [8.707, 0.718, 23.176], [2.162, 2.164, 23.129], [4.348, 0.721, 23.176], [6.535, 5.085, 23.122], [8.706, 3.625, 23.162], [2.162, 5.085, 23.122], [4.348, 3.625, 23.158], [6.528, 7.984, 23.163], [8.707, 6.53, 23.171], [2.168, 7.984, 23.163], [4.348, 6.526, 23.17]]}}, {"contact_face": "(100)", "contact_strains_percent": [2.6, 2.6], "area_angstrom2": 38.0, "formula": "Al10Ga24Rh15Sb16", "electron_barrier_eV": 0.47, "hole_barrier_eV": 0.38, "interface_energy_J_per_m2": 0.67, "rough_electron_barriers_at_the_semiconductors_upper_and_lower_faces_from_the_field_in_its_middle_eV": [0.73, 0.2], "k_mesh": [4, 4, 1], "largest_force_eV_per_angstrom": 0.096, "relaxation_settled": true, "thickest_mixed_layer_angstrom": 1.3, "contact_atoms": 31, "contact_atoms_over_3.6_angstrom_from_the_semiconductors": 16, "structure_from_the_learned_potential": {"lattice_angstrom": [[4.358, 4.358, 0.0], [-4.358, 4.358, 0.0], [-2.24, 0.041, 37.877]], "species": ["Ga", "Ga", "Ga", "Ga", "Rh", "Rh", "Ga", "Ga", "Al", "Al", "Sb", "Sb", "Ga", "Ga", "Sb", "Sb", "Al", "Al", "Sb", "Sb", "Ga", "Ga", "Sb", "Sb", "Al", "Al", "Sb", "Sb", "Ga", "Ga", "Sb", "Sb", "Al", "Al", "Sb", "Sb", "Ga", "Ga", "Sb", "Sb", "Rh", "Ga", "Al", "Ga", "Al", "Rh", "Rh", "Rh", "Rh", "Ga", "Ga", "Ga", "Ga", "Rh", "Rh", "Rh", "Rh", "Ga", "Ga", "Ga", "Ga", "Rh", "Rh", "Rh", "Rh"], "cartesian_positions_angstrom": [[-4.359, 4.369, -13.937], [-0.001, 4.361, -13.937], [-2.184, 2.185, -13.85], [-2.185, 6.543, -13.849], [-2.178, 4.365, -12.455], [2.18, 4.365, -12.455], [0.0, 0.007, -11.299], [0.0, 4.364, -11.298], [-2.173, 2.185, -11.056], [-2.174, 6.544, -11.056], [0.007, 2.182, -9.271], [0.007, 6.54, -9.272], [-0.0, 0.002, -7.68], [-0.0, 4.361, -7.68], [2.179, 4.358, -6.152], [-2.179, 4.358, -6.152], [2.179, 2.179, -4.608], [2.179, 6.537, -4.608], [0.0, 6.537, -3.064], [0.0, 2.179, -3.064], [0.0, 0.0, -1.532], [0.0, 4.358, -1.532], [2.179, 4.358, 0.0], [-2.179, 4.358, 0.0], [2.179, 2.179, 1.544], [2.179, 6.537, 1.544], [0.0, 6.537, 3.088], [0.0, 2.179, 3.088], [0.0, 0.0, 4.62], [0.0, 4.358, 4.62], [2.179, 4.358, 6.152], [-2.179, 4.358, 6.152], [2.175, 2.177, 7.709], [2.172, 6.538, 7.682], [-0.022, 2.168, 9.234], [0.01, 6.53, 9.237], [0.023, 4.342, 10.784], [4.343, 4.349, 10.794], [-2.172, 4.555, 12.263], [2.179, 4.207, 12.327], [2.121, 2.174, 13.928], [-2.238, 4.281, 15.042], [2.119, 4.411, 15.115], [-0.029, 2.21, 15.137], [-0.146, 6.567, 15.206], [2.106, 6.565, 16.436], [4.294, 4.388, 16.603], [-0.061, 4.404, 16.604], [2.109, 2.229, 16.718], [2.116, 4.41, 18.062], [-2.242, 4.391, 18.071], [-0.053, 6.578, 18.081], [-0.08, 2.219, 18.089], [2.113, 6.577, 19.466], [4.295, 4.401, 19.585], [-0.066, 4.4, 19.586], [2.114, 2.223, 19.563], [-2.242, 4.401, 21.021], [-0.062, 2.223, 21.04], [-0.065, 6.581, 21.038], [2.117, 4.402, 21.019], [2.116, 6.581, 22.43], [4.296, 4.402, 22.531], [-0.063, 4.402, 22.531], [2.117, 2.224, 22.47]]}, "structure_relaxed_in_r2scan": {"lattice_angstrom": [[4.358, 4.358, 0.0], [-4.358, 4.358, 0.0], [-2.254, 0.032, 37.872]], "species": ["Ga", "Ga", "Ga", "Ga", "Rh", "Rh", "Ga", "Ga", "Al", "Al", "Sb", "Sb", "Ga", "Ga", "Sb", "Sb", "Al", "Al", "Sb", "Sb", "Ga", "Ga", "Sb", "Sb", "Al", "Al", "Sb", "Sb", "Ga", "Ga", "Sb", "Sb", "Al", "Al", "Sb", "Sb", "Ga", "Ga", "Sb", "Sb", "Rh", "Ga", "Al", "Ga", "Al", "Rh", "Rh", "Rh", "Rh", "Ga", "Ga", "Ga", "Ga", "Rh", "Rh", "Rh", "Rh", "Ga", "Ga", "Ga", "Ga", "Rh", "Rh", "Rh", "Rh"], "cartesian_positions_angstrom": [[-4.347, 4.372, -13.971], [0.011, 4.364, -13.97], [-2.183, 2.189, -13.824], [-2.154, 6.547, -13.824], [-2.171, 4.367, -12.436], [2.188, 4.368, -12.436], [0.009, 0.005, -11.345], [0.009, 4.372, -11.344], [-2.169, 2.189, -11.088], [-2.17, 6.547, -11.088], [0.01, 2.186, -9.282], [0.01, 6.544, -9.281], [0.001, 0.004, -7.676], [0.001, 4.366, -7.676], [2.179, 4.358, -6.152], [-2.179, 4.358, -6.152], [2.179, 2.179, -4.608], [2.179, 6.537, -4.608], [0.0, 6.537, -3.064], [0.0, 2.179, -3.064], [0.0, 0.0, -1.532], [0.0, 4.358, -1.532], [2.179, 4.358, 0.0], [-2.179, 4.358, 0.0], [2.179, 2.179, 1.544], [2.179, 6.537, 1.544], [0.0, 6.537, 3.088], [0.0, 2.179, 3.088], [0.0, 0.0, 4.62], [0.0, 4.358, 4.62], [2.179, 4.358, 6.152], [-2.179, 4.358, 6.152], [2.174, 2.176, 7.707], [2.173, 6.538, 7.684], [-0.017, 2.166, 9.232], [0.005, 6.527, 9.232], [0.017, 4.341, 10.779], [4.329, 4.342, 10.785], [-2.183, 4.496, 12.241], [2.169, 4.293, 12.319], [2.129, 2.174, 13.928], [-2.227, 4.27, 14.988], [2.125, 4.414, 15.08], [-0.0, 2.21, 15.183], [-0.154, 6.568, 15.224], [2.106, 6.572, 16.435], [4.301, 4.401, 16.582], [-0.058, 4.402, 16.588], [2.123, 2.235, 16.722], [2.121, 4.41, 18.044], [-2.238, 4.398, 18.052], [-0.05, 6.58, 18.089], [-0.069, 2.221, 18.102], [2.119, 6.579, 19.467], [4.295, 4.398, 19.574], [-0.059, 4.401, 19.575], [2.119, 2.219, 19.563], [-2.241, 4.401, 21.006], [-0.059, 2.221, 21.048], [-0.066, 6.579, 21.05], [2.118, 4.4, 21.006], [2.116, 6.582, 22.423], [4.295, 4.402, 22.517], [-0.062, 4.402, 22.517], [2.115, 2.222, 22.463]]}}, {"contact_face": "(100)", "contact_strains_percent": [-3.2, -3.2], "area_angstrom2": 76.0, "formula": "Al17Ga55Rh36Sb28", "electron_barrier_eV": 0.41, "hole_barrier_eV": 0.43, "interface_energy_J_per_m2": 0.73, "k_mesh": [4, 4, 1], "largest_force_eV_per_angstrom": 0.071, "relaxation_settled": true, "thickest_mixed_layer_angstrom": 0.0, "contact_atoms": 77, "contact_atoms_over_3.6_angstrom_from_the_semiconductors": 52, "structure_from_the_learned_potential": {"lattice_angstrom": [[8.716, 0.0, 0.0], [0.0, 8.716, 0.0], [2.784, -3.649, 36.29]], "species": ["Ga", "Ga", "Ga", "Ga", "Ga", "Ga", "Ga", "Ga", "Ga", "Rh", "Rh", "Rh", "Rh", "Rh", "Rh", "Rh", "Rh", "Rh", "Al", "Al", "Ga", "Ga", "Al", "Ga", "Ga", "Ga", "Al", "Al", "Sb", "Sb", "Sb", "Sb", "Ga", "Ga", "Ga", "Ga", "Sb", "Sb", "Sb", "Sb", "Al", "Al", "Al", "Al", "Sb", "Sb", "Sb", "Sb", "Ga", "Ga", "Ga", "Ga", "Sb", "Sb", "Sb", "Sb", "Al", "Al", "Al", "Al", "Sb", "Sb", "Sb", "Sb", "Ga", "Ga", "Ga", "Ga", "Sb", "Sb", "Sb", "Sb", "Al", "Al", "Al", "Al", "Sb", "Sb", "Sb", "Sb", "Ga", "Ga", "Ga", "Ga", "Ga", "Ga", "Ga", "Ga", "Ga", "Ga", "Ga", "Rh", "Rh", "Rh", "Rh", "Rh", "Rh", "Rh", "Rh", "Rh", "Ga", "Ga", "Ga", "Ga", "Ga", "Ga", "Ga", "Ga", "Ga", "Rh", "Rh", "Rh", "Rh", "Rh", "Rh", "Rh", "Rh", "Rh", "Ga", "Ga", "Ga", "Ga", "Ga", "Ga", "Ga", "Ga", "Ga", "Rh", "Rh", "Rh", "Rh", "Rh", "Rh", "Rh", "Rh", "Rh"], "cartesian_positions_angstrom": [[0.849, 0.704, -14.869], [0.852, 3.667, -14.87], [6.656, 0.703, -14.877], [6.651, 3.668, -14.876], [3.744, 0.702, -14.868], [3.746, 3.671, -14.864], [6.652, 6.541, -14.823], [0.867, 6.544, -14.803], [3.732, 6.537, -14.798], [8.107, 2.184, -13.407], [5.202, 2.182, -13.403], [2.295, 2.183, -13.331], [8.109, 5.105, -13.225], [8.107, 7.986, -13.204], [5.21, 7.976, -13.206], [5.208, 5.098, -13.182], [2.291, 8.004, -13.099], [2.304, 5.081, -13.087], [0.796, 0.822, -11.795], [3.793, 3.546, -11.791], [3.781, 0.802, -11.737], [0.804, 3.563, -11.739], [3.755, 6.54, -11.699], [6.662, 3.673, -11.684], [6.659, 0.694, -11.681], [0.875, 6.557, -11.606], [6.652, 6.539, -11.592], [6.673, 2.188, -9.722], [8.403, 6.516, -9.29], [4.07, 2.218, -9.218], [0.569, 2.134, -9.211], [4.635, 6.564, -9.245], [0.015, -0.083, -7.706], [0.027, 4.39, -7.726], [4.329, -0.038, -7.708], [4.337, 4.455, -7.696], [6.537, 8.716, -6.152], [6.537, 4.358, -6.152], [2.179, 0.0, -6.152], [2.179, 4.358, -6.152], [6.537, 6.537, -4.608], [6.537, 2.179, -4.608], [2.179, 6.537, -4.608], [2.179, 2.179, -4.608], [8.716, 6.537, -3.064], [0.0, 2.179, -3.064], [4.358, 6.537, -3.064], [4.358, 2.179, -3.064], [0.0, 0.0, -1.532], [0.0, 4.358, -1.532], [4.358, 0.0, -1.532], [4.358, 4.358, -1.532], [6.537, 8.716, 0.0], [6.537, 4.358, 0.0], [2.179, 0.0, 0.0], [2.179, 4.358, 0.0], [6.537, 6.537, 1.544], [6.537, 2.179, 1.544], [2.179, 6.537, 1.544], [2.179, 2.179, 1.544], [8.716, 6.537, 3.088], [0.0, 2.179, 3.088], [4.358, 6.537, 3.088], [4.358, 2.179, 3.088], [0.0, 0.0, 4.62], [0.0, 4.358, 4.62], [4.358, 0.0, 4.62], [4.358, 4.358, 4.62], [6.537, 8.716, 6.152], [6.537, 4.358, 6.152], [2.179, 0.0, 6.152], [2.179, 4.358, 6.152], [6.538, 6.48, 7.729], [6.53, 2.241, 7.725], [2.178, 6.523, 7.692], [2.174, 2.191, 7.692], [4.335, 6.246, 9.259], [0.023, 6.243, 9.259], [4.33, 2.427, 9.262], [0.015, 2.432, 9.26], [7.927, 8.693, 9.872], [5.156, 8.694, 9.875], [0.639, 5.824, 11.883], [3.714, 5.827, 11.884], [0.639, 2.868, 11.881], [3.714, 2.87, 11.883], [0.657, 8.704, 11.964], [3.693, 8.705, 11.964], [6.536, 8.705, 12.061], [6.534, 5.824, 12.078], [6.535, 2.868, 12.08], [2.176, 4.346, 13.221], [2.175, 1.455, 13.376], [2.175, 7.236, 13.381], [5.054, 4.347, 13.532], [8.014, 4.346, 13.534], [5.073, 7.241, 13.644], [7.994, 7.24, 13.644], [5.072, 1.451, 13.639], [7.995, 1.45, 13.641], [3.575, 5.779, 15.1], [3.574, 2.915, 15.093], [0.775, 5.779, 15.101], [0.776, 2.915, 15.096], [3.581, 8.703, 15.112], [0.769, 8.703, 15.114], [6.534, 8.703, 15.184], [6.534, 5.78, 15.169], [6.535, 2.915, 15.164], [2.175, 4.344, 16.709], [2.175, 1.446, 16.692], [2.175, 7.245, 16.701], [8.002, 4.344, 16.702], [7.998, 1.446, 16.724], [7.998, 7.247, 16.73], [5.063, 4.345, 16.695], [5.066, 1.446, 16.717], [5.067, 7.247, 16.734], [3.627, 5.788, 18.292], [3.627, 2.894, 18.288], [3.625, 8.714, 18.284], [0.727, 5.787, 18.292], [0.728, 2.894, 18.291], [0.729, 8.716, 18.284], [6.529, 5.786, 18.278], [6.53, 2.897, 18.274], [6.529, 8.714, 18.276], [2.18, 4.333, 19.884], [2.179, 1.45, 19.872], [2.175, 7.252, 19.824], [7.98, 4.334, 19.867], [7.98, 1.452, 19.87], [7.983, 7.252, 19.815], [5.083, 4.332, 19.881], [5.081, 1.453, 19.877], [5.081, 7.252, 19.851]]}, "structure_relaxed_in_r2scan": {"lattice_angstrom": [[8.716, 0.0, 0.0], [0.0, 8.716, 0.0], [2.783, -3.634, 36.41]], "species": ["Ga", "Ga", "Ga", "Ga", "Ga", "Ga", "Ga", "Ga", "Ga", "Rh", "Rh", "Rh", "Rh", "Rh", "Rh", "Rh", "Rh", "Rh", "Al", "Al", "Ga", "Ga", "Al", "Ga", "Ga", "Ga", "Al", "Al", "Sb", "Sb", "Sb", "Sb", "Ga", "Ga", "Ga", "Ga", "Sb", "Sb", "Sb", "Sb", "Al", "Al", "Al", "Al", "Sb", "Sb", "Sb", "Sb", "Ga", "Ga", "Ga", "Ga", "Sb", "Sb", "Sb", "Sb", "Al", "Al", "Al", "Al", "Sb", "Sb", "Sb", "Sb", "Ga", "Ga", "Ga", "Ga", "Sb", "Sb", "Sb", "Sb", "Al", "Al", "Al", "Al", "Sb", "Sb", "Sb", "Sb", "Ga", "Ga", "Ga", "Ga", "Ga", "Ga", "Ga", "Ga", "Ga", "Ga", "Ga", "Rh", "Rh", "Rh", "Rh", "Rh", "Rh", "Rh", "Rh", "Rh", "Ga", "Ga", "Ga", "Ga", "Ga", "Ga", "Ga", "Ga", "Ga", "Rh", "Rh", "Rh", "Rh", "Rh", "Rh", "Rh", "Rh", "Rh", "Ga", "Ga", "Ga", "Ga", "Ga", "Ga", "Ga", "Ga", "Ga", "Rh", "Rh", "Rh", "Rh", "Rh", "Rh", "Rh", "Rh", "Rh"], "cartesian_positions_angstrom": [[0.849, 0.686, -14.913], [0.85, 3.668, -14.934], [6.647, 0.676, -14.92], [6.646, 3.68, -14.933], [3.748, 0.681, -14.932], [3.751, 3.677, -14.935], [6.641, 6.537, -14.845], [0.867, 6.539, -14.824], [3.738, 6.546, -14.831], [8.109, 2.183, -13.49], [5.186, 2.182, -13.508], [2.297, 2.185, -13.428], [8.105, 5.109, -13.226], [8.108, 7.976, -13.224], [5.202, 7.969, -13.191], [5.193, 5.101, -13.22], [2.288, 8.0, -13.111], [2.298, 5.083, -13.133], [0.785, 0.831, -11.863], [3.792, 3.534, -11.86], [3.779, 0.81, -11.8], [0.8, 3.552, -11.814], [3.744, 6.529, -11.715], [6.646, 3.623, -11.775], [6.666, 0.748, -11.77], [0.87, 6.55, -11.635], [6.642, 6.538, -11.592], [6.642, 2.191, -9.777], [8.45, 6.528, -9.315], [4.083, 2.204, -9.19], [0.506, 2.163, -9.21], [4.56, 6.542, -9.262], [0.022, -0.069, -7.704], [0.032, 4.407, -7.712], [4.33, -0.048, -7.701], [4.337, 4.436, -7.683], [6.537, 8.716, -6.152], [6.537, 4.358, -6.152], [2.179, 0.0, -6.152], [2.179, 4.358, -6.152], [6.537, 6.537, -4.608], [6.537, 2.179, -4.608], [2.179, 6.537, -4.608], [2.179, 2.179, -4.608], [8.716, 6.537, -3.064], [0.0, 2.179, -3.064], [4.358, 6.537, -3.064], [4.358, 2.179, -3.064], [0.0, 0.0, -1.532], [0.0, 4.358, -1.532], [4.358, 0.0, -1.532], [4.358, 4.358, -1.532], [6.537, 8.716, 0.0], [6.537, 4.358, 0.0], [2.179, 0.0, 0.0], [2.179, 4.358, 0.0], [6.537, 6.537, 1.544], [6.537, 2.179, 1.544], [2.179, 6.537, 1.544], [2.179, 2.179, 1.544], [8.716, 6.537, 3.088], [0.0, 2.179, 3.088], [4.358, 6.537, 3.088], [4.358, 2.179, 3.088], [0.0, 0.0, 4.62], [0.0, 4.358, 4.62], [4.358, 0.0, 4.62], [4.358, 4.358, 4.62], [6.537, 8.716, 6.152], [6.537, 4.358, 6.152], [2.179, 0.0, 6.152], [2.179, 4.358, 6.152], [6.538, 6.48, 7.716], [6.536, 2.237, 7.712], [2.179, 6.534, 7.703], [2.179, 2.179, 7.704], [4.353, 6.245, 9.248], [0.004, 6.256, 9.253], [4.356, 2.425, 9.253], [-0.0, 2.425, 9.257], [7.876, 8.698, 9.916], [5.184, 8.691, 9.91], [0.599, 5.823, 11.899], [3.749, 5.829, 11.893], [0.6, 2.858, 11.894], [3.753, 2.856, 11.89], [0.58, 8.702, 12.004], [3.763, 8.7, 11.993], [6.532, 8.71, 12.171], [6.541, 5.808, 12.195], [6.543, 2.875, 12.169], [2.178, 4.341, 13.137], [2.176, 1.446, 13.243], [2.172, 7.231, 13.267], [5.041, 4.349, 13.588], [8.036, 4.344, 13.618], [5.068, 7.24, 13.748], [7.994, 7.238, 13.754], [5.071, 1.456, 13.727], [8.001, 1.456, 13.748], [3.523, 5.786, 15.123], [3.524, 2.904, 15.112], [0.828, 5.791, 15.132], [0.834, 2.903, 15.122], [3.53, 8.713, 15.151], [0.821, 8.708, 15.16], [6.531, 8.711, 15.268], [6.53, 5.784, 15.247], [6.528, 2.915, 15.234], [2.176, 4.349, 16.807], [2.177, 1.449, 16.785], [2.177, 7.244, 16.797], [8.017, 4.351, 16.703], [8.003, 1.451, 16.785], [8.001, 7.254, 16.792], [5.044, 4.355, 16.691], [5.061, 1.453, 16.775], [5.059, 7.257, 16.801], [3.631, 5.782, 18.367], [3.636, 2.907, 18.36], [3.615, 8.727, 18.365], [0.724, 5.783, 18.359], [0.724, 2.904, 18.358], [0.74, 8.726, 18.359], [6.524, 5.761, 18.316], [6.522, 2.93, 18.312], [6.528, 8.728, 18.327], [2.18, 4.339, 19.985], [2.181, 1.467, 19.981], [2.17, 7.254, 19.918], [7.977, 4.34, 19.936], [7.974, 1.464, 19.92], [7.98, 7.256, 19.851], [5.085, 4.338, 19.974], [5.092, 1.472, 19.948], [5.087, 7.26, 19.898]]}}, {"contact_face": "(110)", "contact_strains_percent": [2.6, -3.2], "area_angstrom2": 76.0, "formula": "Al21Ga62Rh37Sb36", "electron_barrier_eV": 0.59, "hole_barrier_eV": 0.26, "interface_energy_J_per_m2": 0.86, "k_mesh": [4, 2, 1], "largest_force_eV_per_angstrom": 0.097, "relaxation_settled": true, "thickest_mixed_layer_angstrom": 0.2, "contact_atoms": 79, "contact_atoms_over_3.6_angstrom_from_the_semiconductors": 56, "structure_from_the_learned_potential": {"lattice_angstrom": [[4.358, 4.358, 0.0], [-8.716, 8.716, 0.0], [-1.521, 5.557, 44.656]], "species": ["Ga", "Ga", "Ga", "Ga", "Ga", "Ga", "Rh", "Rh", "Rh", "Rh", "Rh", "Rh", "Al", "Rh", "Ga", "Rh", "Ga", "Ga", "Ga", "Ga", "Ga", "Rh", "Ga", "Ga", "Ga", "Ga", "Sb", "Sb", "Sb", "Sb", "Al", "Al", "Al", "Al", "Sb", "Sb", "Sb", "Sb", "Ga", "Ga", "Ga", "Ga", "Sb", "Sb", "Sb", "Sb", "Al", "Al", "Al", "Al", "Sb", "Sb", "Sb", "Sb", "Ga", "Ga", "Ga", "Ga", "Sb", "Sb", "Sb", "Sb", "Al", "Al", "Al", "Al", "Sb", "Sb", "Sb", "Sb", "Ga", "Ga", "Ga", "Ga", "Sb", "Sb", "Sb", "Sb", "Al", "Al", "Al", "Al", "Sb", "Sb", "Sb", "Sb", "Ga", "Ga", "Ga", "Ga", "Sb", "Sb", "Sb", "Sb", "Al", "Al", "Al", "Al", "Rh", "Ga", "Ga", "Ga", "Ga", "Ga", "Ga", "Rh", "Rh", "Rh", "Rh", "Rh", "Rh", "Rh", "Rh", "Rh", "Ga", "Ga", "Ga", "Ga", "Ga", "Ga", "Rh", "Ga", "Rh", "Ga", "Rh", "Ga", "Rh", "Ga", "Rh", "Ga", "Rh", "Ga", "Rh", "Ga", "Rh", "Ga", "Rh", "Ga", "Rh", "Ga", "Rh", "Ga", "Rh", "Ga", "Rh", "Ga", "Rh", "Ga", "Rh", "Ga", "Rh", "Ga", "Rh", "Ga", "Rh", "Ga"], "cartesian_positions_angstrom": [[-4.607, 4.758, -18.273], [-2.549, 6.817, -18.113], [-1.769, 1.785, -18.031], [0.497, 4.079, -18.011], [-3.182, 11.996, -18.031], [-5.372, 9.776, -17.978], [0.823, 1.461, -18.181], [-5.034, 7.272, -18.16], [-2.079, 4.339, -18.112], [3.023, 3.621, -18.112], [0.008, 6.599, -18.061], [-2.82, 9.383, -17.975], [-1.25, 8.027, -16.088], [-0.496, 2.902, -16.039], [-0.257, 0.445, -16.031], [-3.896, 5.582, -16.018], [1.919, 2.49, -15.988], [-2.993, 3.075, -15.89], [-3.99, 8.204, -15.948], [-6.199, 6.488, -15.901], [-1.144, 5.419, -15.87], [-4.326, 10.995, -15.826], [-0.075, 3.915, -13.879], [-4.355, 9.44, -13.804], [-4.232, 4.688, -13.786], [-4.347, 12.333, -13.72], [2.14, 4.316, -12.384], [-6.521, 8.737, -12.362], [-2.153, 8.786, -12.363], [-2.128, 4.35, -12.198], [-2.167, 6.599, -10.774], [2.115, 2.176, -10.778], [2.162, 6.48, -10.759], [-6.466, 6.574, -10.774], [-4.356, 10.901, -9.287], [-0.006, 6.537, -9.223], [-0.024, 2.15, -9.209], [-4.328, 6.563, -9.208], [0.008, 8.723, -7.688], [-4.356, 8.753, -7.694], [-0.002, -0.034, -7.69], [-0.01, 4.35, -7.69], [-2.179, 8.716, -6.152], [-6.537, 8.716, -6.152], [2.179, 4.358, -6.152], [-2.179, 4.358, -6.152], [-2.179, 6.537, -4.608], [-2.179, 10.896, -4.608], [2.179, 2.179, -4.608], [2.179, 6.537, -4.608], [0.0, 6.537, -3.064], [-4.358, 6.537, -3.064], [-4.358, 10.896, -3.064], [0.0, 2.179, -3.064], [0.0, 8.716, -1.532], [-4.358, 8.716, -1.532], [0.0, 0.0, -1.532], [0.0, 4.358, -1.532], [-2.179, 8.716, 0.0], [-6.537, 8.716, 0.0], [2.179, 4.358, 0.0], [-2.179, 4.358, 0.0], [-2.179, 6.537, 1.544], [-2.179, 10.896, 1.544], [2.179, 2.179, 1.544], [2.179, 6.537, 1.544], [0.0, 6.537, 3.088], [-4.358, 6.537, 3.088], [-4.358, 10.896, 3.088], [0.0, 2.179, 3.088], [0.0, 8.716, 4.62], [-4.358, 8.716, 4.62], [0.0, 0.0, 4.62], [0.0, 4.358, 4.62], [-2.179, 8.716, 6.152], [-6.537, 8.716, 6.152], [2.179, 4.358, 6.152], [-2.179, 4.358, 6.152], [-2.219, 6.531, 7.689], [-2.163, 10.899, 7.688], [2.186, 2.186, 7.693], [2.184, 6.532, 7.698], [-0.027, 6.478, 9.201], [-4.341, 10.938, 9.223], [0.014, 2.189, 9.246], [-4.374, 6.528, 9.266], [-0.037, 8.627, 10.734], [-4.363, 8.772, 10.752], [0.014, 0.029, 10.8], [-0.02, 4.346, 10.816], [-2.203, 8.688, 12.324], [-2.263, 4.315, 12.323], [2.188, 4.392, 12.326], [-6.485, 8.728, 12.376], [-5.814, 6.484, 13.722], [-2.936, 6.509, 13.722], [-5.963, 10.951, 13.814], [1.933, 6.536, 13.983], [-4.379, 6.365, 15.74], [0.368, 8.19, 15.867], [1.118, 3.119, 15.869], [-4.702, 8.835, 15.921], [-1.746, 5.886, 15.93], [3.361, 5.093, 15.934], [-2.614, 11.002, 16.005], [-1.363, 3.232, 16.013], [0.736, 5.709, 16.008], [-5.101, 11.274, 16.008], [-2.911, 4.879, 18.037], [-5.761, 7.687, 18.077], [-0.732, 7.044, 18.139], [0.043, 1.895, 18.169], [-3.621, 9.909, 18.134], [2.198, 4.085, 18.104], [-1.107, 9.522, 17.927], [-3.214, 7.413, 17.93], [-3.937, 12.48, 17.994], [-6.209, 10.214, 17.991], [-0.34, 4.472, 18.049], [1.838, 6.656, 18.073], [-5.082, 11.37, 20.214], [3.286, 5.185, 20.198], [-2.167, 8.467, 20.2], [-2.514, 10.992, 20.194], [0.754, 5.544, 20.208], [0.375, 8.11, 20.192], [-7.22, 9.15, 20.186], [1.111, 3.01, 20.203], [-4.329, 6.269, 20.22], [-4.699, 8.807, 20.198], [-1.461, 3.41, 20.198], [-1.805, 5.931, 20.187], [-3.615, 9.907, 22.29], [-3.975, 12.455, 22.273], [-0.705, 7.005, 22.307], [-1.072, 9.548, 22.312], [2.185, 4.109, 22.33], [1.831, 6.646, 22.315], [-5.791, 7.726, 22.338], [-6.164, 10.266, 22.288], [-2.891, 4.831, 22.337], [-3.248, 7.37, 22.309], [0.014, 1.92, 22.278], [-0.35, 4.467, 22.316], [-2.175, 8.47, 24.396], [-2.516, 10.996, 24.446], [0.737, 5.557, 24.432], [0.387, 8.101, 24.429], [-5.046, 11.358, 24.343], [3.278, 5.205, 24.446], [-4.337, 6.281, 24.466], [-4.706, 8.809, 24.438], [-1.42, 3.354, 24.416], [-1.799, 5.915, 24.429], [-7.289, 9.194, 24.402], [1.084, 3.006, 24.427]]}, "structure_relaxed_in_r2scan": {"lattice_angstrom": [[4.358, 4.358, 0.0], [-8.716, 8.716, 0.0], [-1.516, 5.558, 44.668]], "species": ["Ga", "Ga", "Ga", "Ga", "Ga", "Ga", "Rh", "Rh", "Rh", "Rh", "Rh", "Rh", "Al", "Rh", "Ga", "Rh", "Ga", "Ga", "Ga", "Ga", "Ga", "Rh", "Ga", "Ga", "Ga", "Ga", "Sb", "Sb", "Sb", "Sb", "Al", "Al", "Al", "Al", "Sb", "Sb", "Sb", "Sb", "Ga", "Ga", "Ga", "Ga", "Sb", "Sb", "Sb", "Sb", "Al", "Al", "Al", "Al", "Sb", "Sb", "Sb", "Sb", "Ga", "Ga", "Ga", "Ga", "Sb", "Sb", "Sb", "Sb", "Al", "Al", "Al", "Al", "Sb", "Sb", "Sb", "Sb", "Ga", "Ga", "Ga", "Ga", "Sb", "Sb", "Sb", "Sb", "Al", "Al", "Al", "Al", "Sb", "Sb", "Sb", "Sb", "Ga", "Ga", "Ga", "Ga", "Sb", "Sb", "Sb", "Sb", "Al", "Al", "Al", "Al", "Rh", "Ga", "Ga", "Ga", "Ga", "Ga", "Ga", "Rh", "Rh", "Rh", "Rh", "Rh", "Rh", "Rh", "Rh", "Rh", "Ga", "Ga", "Ga", "Ga", "Ga", "Ga", "Rh", "Ga", "Rh", "Ga", "Rh", "Ga", "Rh", "Ga", "Rh", "Ga", "Rh", "Ga", "Rh", "Ga", "Rh", "Ga", "Rh", "Ga", "Rh", "Ga", "Rh", "Ga", "Rh", "Ga", "Rh", "Ga", "Rh", "Ga", "Rh", "Ga", "Rh", "Ga", "Rh", "Ga", "Rh", "Ga"], "cartesian_positions_angstrom": [[-4.629, 4.744, -18.232], [-2.528, 6.829, -18.054], [-1.779, 1.777, -18.0], [0.503, 4.104, -17.959], [-3.17, 12.027, -17.975], [-5.395, 9.748, -17.88], [0.82, 1.472, -18.19], [-5.028, 7.26, -18.176], [-2.07, 4.329, -18.099], [3.02, 3.611, -18.137], [0.015, 6.612, -18.122], [-2.84, 9.383, -18.006], [-1.212, 8.036, -16.005], [-0.522, 2.9, -16.041], [-0.248, 0.46, -16.008], [-3.863, 5.576, -16.028], [1.91, 2.556, -15.991], [-3.028, 2.982, -15.826], [-3.922, 8.171, -15.916], [-6.185, 6.467, -15.917], [-1.151, 5.466, -15.875], [-4.322, 11.051, -15.852], [-0.057, 4.044, -13.92], [-4.397, 9.424, -13.833], [-4.22, 4.643, -13.788], [-4.345, 12.282, -13.693], [2.136, 4.321, -12.384], [-6.53, 8.74, -12.342], [-2.159, 8.785, -12.389], [-2.112, 4.364, -12.217], [-2.168, 6.612, -10.772], [2.109, 2.183, -10.769], [2.161, 6.485, -10.761], [-6.473, 6.567, -10.777], [-4.359, 10.906, -9.277], [-0.005, 6.548, -9.215], [-0.031, 2.162, -9.196], [-4.331, 6.562, -9.203], [0.01, 8.73, -7.683], [-4.356, 8.752, -7.694], [-0.001, -0.025, -7.688], [-0.011, 4.357, -7.685], [-2.179, 8.716, -6.152], [-6.537, 8.716, -6.152], [2.179, 4.358, -6.152], [-2.179, 4.358, -6.152], [-2.179, 6.537, -4.608], [-2.179, 10.896, -4.608], [2.179, 2.179, -4.608], [2.179, 6.537, -4.608], [0.0, 6.537, -3.064], [-4.358, 6.537, -3.064], [-4.358, 10.896, -3.064], [0.0, 2.179, -3.064], [0.0, 8.716, -1.532], [-4.358, 8.716, -1.532], [0.0, 0.0, -1.532], [0.0, 4.358, -1.532], [-2.179, 8.716, 0.0], [-6.537, 8.716, 0.0], [2.179, 4.358, 0.0], [-2.179, 4.358, 0.0], [-2.179, 6.537, 1.544], [-2.179, 10.896, 1.544], [2.179, 2.179, 1.544], [2.179, 6.537, 1.544], [0.0, 6.537, 3.088], [-4.358, 6.537, 3.088], [-4.358, 10.896, 3.088], [0.0, 2.179, 3.088], [0.0, 8.716, 4.62], [-4.358, 8.716, 4.62], [0.0, 0.0, 4.62], [0.0, 4.358, 4.62], [-2.179, 8.716, 6.152], [-6.537, 8.716, 6.152], [2.179, 4.358, 6.152], [-2.179, 4.358, 6.152], [-2.211, 6.529, 7.689], [-2.169, 10.901, 7.688], [2.181, 2.188, 7.695], [2.188, 6.53, 7.698], [-0.02, 6.481, 9.194], [-4.347, 10.935, 9.22], [0.013, 2.184, 9.254], [-4.375, 6.534, 9.253], [-0.032, 8.639, 10.708], [-4.35, 8.766, 10.736], [0.023, 0.017, 10.794], [-0.025, 4.352, 10.803], [-2.191, 8.678, 12.296], [-2.273, 4.314, 12.283], [2.192, 4.401, 12.322], [-6.468, 8.714, 12.353], [-5.85, 6.465, 13.743], [-2.922, 6.508, 13.726], [-6.032, 10.932, 13.825], [1.98, 6.56, 13.982], [-4.357, 6.359, 15.778], [0.393, 8.177, 15.866], [1.106, 3.096, 15.899], [-4.708, 8.84, 15.945], [-1.736, 5.883, 15.927], [3.369, 5.1, 15.947], [-2.605, 11.039, 16.009], [-1.372, 3.221, 16.041], [0.74, 5.709, 16.01], [-5.095, 11.275, 16.001], [-2.922, 4.883, 18.037], [-5.738, 7.687, 18.096], [-0.728, 7.034, 18.157], [0.047, 1.9, 18.2], [-3.621, 9.927, 18.15], [2.202, 4.088, 18.097], [-1.128, 9.506, 17.872], [-3.191, 7.43, 17.886], [-3.92, 12.498, 17.954], [-6.221, 10.204, 17.95], [-0.34, 4.474, 18.036], [1.836, 6.649, 18.07], [-5.08, 11.382, 20.219], [3.287, 5.184, 20.193], [-2.165, 8.472, 20.201], [-2.504, 10.996, 20.192], [0.76, 5.542, 20.225], [0.375, 8.117, 20.181], [-7.203, 9.148, 20.202], [1.117, 3.015, 20.198], [-4.325, 6.272, 20.232], [-4.692, 8.81, 20.192], [-1.469, 3.419, 20.204], [-1.809, 5.932, 20.181], [-3.613, 9.913, 22.295], [-3.972, 12.454, 22.288], [-0.702, 7.006, 22.306], [-1.068, 9.55, 22.322], [2.197, 4.111, 22.357], [1.837, 6.649, 22.332], [-5.78, 7.725, 22.366], [-6.154, 10.272, 22.294], [-2.889, 4.83, 22.346], [-3.246, 7.37, 22.32], [0.018, 1.924, 22.273], [-0.346, 4.466, 22.335], [-2.165, 8.47, 24.396], [-2.515, 10.993, 24.485], [0.735, 5.561, 24.443], [0.392, 8.099, 24.454], [-5.04, 11.347, 24.381], [3.287, 5.207, 24.479], [-4.327, 6.271, 24.487], [-4.686, 8.812, 24.469], [-1.414, 3.354, 24.43], [-1.793, 5.916, 24.447], [-7.277, 9.214, 24.384], [1.081, 3.009, 24.462]]}}], "notes_on_the_results": {"notes": ["the search could add or remove atoms at the chemical potentials given, as if from a reservoir, and the interface energy includes what that gained; had the two crystals been their only source, with pure elements left over or the alloy's proportions shifted, the same cells would give 0.83 J/m², or less if those elements reacted in turn", "along (001) this ordered alloy is a stack of pure planes, and the search tried only three of each face's four endings, so which parent compound's layer meets the contact, and a surplus of up to a plane, may come from that limit or from only a slight preference"]}, "run_times": ["structure search with the learned potential PET-MAD, 4 runs (65 to 156 atoms): 357 to 1,110 s each on 16 vCPUs (AMD EPYC, Intel Xeon).", "r²SCAN relaxation of a contact's cell in our DFT code, 3 runs (65 to 148 atoms): 29 to 220 s each on 16 vCPUs (AMD EPYC, Intel Xeon).", "r²SCAN single point of a contact's cell in our DFT code, 3 runs (136 to 156 atoms): 63 to 156 s each on 32 vCPUs (AMD EPYC, Intel Xeon).", "r²SCAN single point of the bulk semiconductor in our DFT code (4 atoms): 7 s on 16 vCPUs (Intel Xeon).", "r²SCAN single points of the bulk references in our DFT code, 5 runs (1 to 4 atoms): 5 to 8 s each on 8 vCPUs (AMD EPYC, Intel Xeon).", "r²SCAN single points of the bulk references in our DFT code (1 atoms): 5 s on 16 vCPUs (AMD EPYC).", "r²SCAN single point of a contact's cell in our DFT code (65 atoms): 50 s on 16 vCPUs (Intel Xeon).", "r²SCAN relaxation of a contact's cell in our DFT code (156 atoms): 231 s on 32 vCPUs (Intel Xeon)."]}